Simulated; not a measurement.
{"formula": "Tl2Nb3Br9", "space_group": "C2/m", "property": "electric field gradients and quadrupole couplings", "method": {"name": "r²SCAN+rVV10", "program": "dft", "known_error": "In our tests on 74 crystals, 83 quadrupole couplings of various elements lay typically 10% from the measured ones, and within 25% four times in five, though small ones can be far off."}, "notes": ["The gradients are for atoms at rest. Vzz is the tensor's principal value of largest size. A coupling is the size of eQVzz/h, for the isotope's tabulated quadrupole moment Q (Stone, IAEA, INDC(NDS)-0833, 2021). A site's number counts its element's sites in the structure's order.", "Spin–orbit coupling is left out, which can move the gradients at and beside Tl. In our tests it moved some heavy elements' by next to nothing, and Bi's in Bi₂Se₃ by over half.", "We haven't compared a gradient at Tl with measurement, so the known error doesn't cover it."], "caution": "Some of these results are doubtful; see the notes after them.", "structure": {"cell": {"a": 11.175, "b": 16.192, "c": 10, "beta": 117.56}, "sites": [["Tl", "8j", 0.097, 0.1541, 0.3353], ["Nb", "4i", 0.3978, 0, 0.1311], ["Nb", "8j", 0.1304, 0.4092, 0.1392], ["Br", "4g", 0, 0.2767, 0], ["Br", "4i", 0.1752, 0, 0.6578], ["Br", "4i", 0.258, 0, 0.3016], ["Br", "8j", 0.0356, 0.3881, 0.3299], ["Br", "8j", 0.1936, 0.2161, 0.6736], ["Br", "8j", 0.2167, 0.1126, 0.9906]], "relaxed_in": "r²SCAN+rVV10", "starting_structure": "a measured one from the Crystallography Open Database"}, "values": {"sites": {"Tl": {"Vzz_1e21_V_per_m2": 8.6, "asymmetry": 0.74}, "Nb1": {"Vzz_1e21_V_per_m2": -7.48, "asymmetry": 0.02, "isotope": "93Nb", "quadrupole_coupling_size_MHz": 57.9, "highest_NQR_line_MHz": 9.65}, "Nb2": {"Vzz_1e21_V_per_m2": -6.17, "asymmetry": 0.42, "isotope": "93Nb", "quadrupole_coupling_size_MHz": 47.7, "highest_NQR_line_MHz": 7.84}, "Br1": {"Vzz_1e21_V_per_m2": -19.7, "asymmetry": 0.82, "Vzz_axis": "at 86° to its shortest bond (to Nb)", "isotope": "79Br", "quadrupole_coupling_size_MHz": 147, "highest_NQR_line_MHz": 81.2}, "Br2": {"Vzz_1e21_V_per_m2": -18.3, "asymmetry": 0.97, "Vzz_axis": "at 90° to its shortest bond (to Nb)", "isotope": "79Br", "quadrupole_coupling_size_MHz": 137, "highest_NQR_line_MHz": 78.4}, "Br3": {"Vzz_1e21_V_per_m2": 23.5, "asymmetry": 0.5, "Vzz_axis": "towards a neighbouring Nb", "isotope": "79Br", "quadrupole_coupling_size_MHz": 175, "highest_NQR_line_MHz": 91.2}, "Br4": {"Vzz_1e21_V_per_m2": -19.6, "asymmetry": 0.75, "Vzz_axis": "at 90° to its shortest bond (to Nb)", "isotope": "79Br", "quadrupole_coupling_size_MHz": 146, "highest_NQR_line_MHz": 79.5}, "Br5": {"Vzz_1e21_V_per_m2": 15.5, "asymmetry": 0.43, "Vzz_axis": "towards a neighbouring Nb", "isotope": "79Br", "quadrupole_coupling_size_MHz": 116, "highest_NQR_line_MHz": 59.5}, "Br6": {"Vzz_1e21_V_per_m2": -19.1, "asymmetry": 0.81, "Vzz_axis": "at 87° to its shortest bond (to Nb)", "isotope": "79Br", "quadrupole_coupling_size_MHz": 142, "highest_NQR_line_MHz": 78.6}}}, "ground_state": {"method": "r²SCAN+rVV10", "program": "dft", "energy_above_hull_meV_per_atom": 0, "magnetic_order": "none"}, "notes_on_the_results": {"notes": ["By Löwdin's projections, Br1's p orbital along the axis of Vzz holds 1.86 electrons, and the two across it 1.68 each on average; Br3's p orbital along the axis of Vzz holds 1.68 electrons, and the two across it 1.87 each on average; Br4's p orbital along the axis of Vzz holds 1.85 electrons, and the two across it 1.68 each on average. These counts move charge from anions to cations, so they compare only between sites with like neighbours, and to about 0.03 electron. In our tests an imbalance of under 0.2 electron followed the gradient poorly.", "Where the asymmetry is near 1, Vzz's sign and axis say little.", "The remaining notes are on the crystal's structure and ground state.", "At its size, the gap in r²SCAN+rVV10 is typically 20 to 40% too narrow, by our tests, and can be under half the real one."]}, "run_times": {"this_property": ["r²SCAN+rVV10 single point with electric field gradients (28 atoms, 45 k-points): 19 s on 16 vCPUs (AMD EPYC).", "r²SCAN+rVV10 single point (28 atoms, 45 k-points): 30 s on 16 vCPUs (AMD EPYC).", "Together these used 13 vCPU-minutes."]}}